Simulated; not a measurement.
{"formula": "LaZn11Ga", "space_group": "C2/m", "property": "plasma frequency and Fermi velocity", "method": {"name": "r²SCAN", "program": "The DFT code and BoltzTraP2 26.3.1", "known_error": "In our tests on 28 metals, its plasma frequencies missed the measured ones by 13% in the median and were mostly too high, most of all in the magnets Fe and FeSn, at 1.7 and 2.6 times the measured."}, "notes": ["BoltzTraP2 interpolated the bands from 2215 irreducible k-points. The sums over the Fermi surface are at 300 K, without spin–orbit coupling. The plasma frequency is Drude's, unscreened. All electrons are taken to have one mean free path λ, which isn't calculated. Correlations that make electrons heavier are left out."], "structure": {"cell": {"a": 5.228, "b": 12.605, "c": 6.795, "beta": 112.53}, "sites": [["La", "2a", 0, 0, 0], ["Zn", "2d", 0, 0.5, 0.5], ["Zn", "4e", 0.25, 0.25, 0], ["Zn", "8j", 0.1091, 0.3867, 0.223], ["Zn", "8j", 0.1913, 0.1801, 0.3563], ["Ga", "2c", 0, 0, 0.5]], "relaxed_in": "r²SCAN", "starting_structure": "a calculated one from the Alexandria database"}, "values": {"plasma_frequency_eV": 5.62, "rms_fermi_velocity_1e5_m_per_s": 9.1, "resistivity_times_mean_free_path_1e-16_ohm_m2": 15.2, "lowest_plasma_frequency_eV": 5.0, "highest_plasma_frequency_eV": 6.68, "resistivity_times_mean_free_path_along_best_axis_1e-16_ohm_m2": 11.3, "resistivity_times_mean_free_path_along_worst_axis_1e-16_ohm_m2": 18.5}, "ground_state": {"method": "r²SCAN", "program": "dft", "energy_above_hull_meV_per_atom": 57, "magnetic_order": "none"}, "notes_on_the_results": {"notes": ["The plasma frequency is 6.68 eV at 3° from a, 5.01 along b and 5.00 at 3° from the normal to the ab plane, with a root mean square of 5.62. On their own k-mesh, these sums have 0.23 states per eV and atom at the Fermi level.", "The resistivity times λ is 11.3 × 10⁻¹⁶ Ω m² at 2° from a, 18.3 along b and 18.5 at 2° from the normal to the ab plane, with a harmonic mean of 15.2."]}, "run_times": {"this_property": ["r²SCAN single point with band energies, 7 runs (13 atoms, 240 k-points): from 12 s (bands at 125 k-points) to 89 s (bands at 2,215 k-points) on 16 vCPUs (AMD EPYC), summing to 3.8 min.", "BoltzTraP2, band interpolation and Boltzmann transport, 4 runs (13 atoms): from 9 s (4 bands, 125 irreducible k-points) to 29 s (5 bands, 2,215 irreducible k-points) on 4 vCPUs (AMD EPYC), summing to 60 s.", "Together these used 65 vCPU-minutes."]}}